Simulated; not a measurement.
{"formula": "TlBS2", "space_group": "R-3m", "property": "relaxed structure and formation energy", "method": {"name": "r²SCAN", "program": "our DFT code", "known_error": "On compounds other than oxides and halides in our tests, it missed measured formation enthalpies by 0.06 eV per atom and volumes by 1.6% on average. Its competing phases and elements may have used any of our builds. Put on one zero, their energies agreed within 0.13 meV per atom in nine of ten, but about one magnetic run in fifty ended in another state."}, "notes": ["A learned potential took the relaxation's first steps, and DFT finished it. No distortion of lower symmetry was looked for, except any that an order of spins or orbitals brings, so the crystal may be unstable against one.", "The values with spin–orbit coupling rest on a further run, with no atom moved. All the others leave it out. In our tests on six compounds, our DFT code and VASP differed by 0.01 eV per atom on average in the coupling's effect on the formation energy.", "The hull is built from a list of measured and predicted phases of these elements, in the same method. Most of those were relaxed by a learned potential and then loosely by DFT, which in a few left the potential's cell as it was.", "Without spin–orbit coupling, which lowers free atoms of Tl, Pb, Bi and Po, the cohesive energy is too high.", "A label such as S1 counts that element's sites, in the structure's order.", "The gap in r²SCAN is typically 20 to 30% too narrow, by our tests."], "structure": {"cell": {"a": 10.01, "c": 17.75}, "sites": [["Tl", "18h", 0.1338, 0.8662, 0.0919], ["B", "18h", 0.1022, 0.8978, 0.2959], ["S", "18h", 0.1062, 0.8938, 0.7375], ["S", "18h", 0.1256, 0.8744, 0.4056]], "relaxed_in": "r²SCAN", "before_relaxation": {"source": "a measured one from the Crystallography Open Database", "space_group": "R-3m", "cell": {"a": 9.891, "c": 17.412}, "sites": [["Tl", "18h", 0.131, 0.869, 0.0913], ["B", "18h", 0.1027, 0.8973, 0.2958], ["S", "18h", 0.1073, 0.8927, 0.7408], ["S", "18h", 0.1234, 0.8766, 0.4068]]}}, "values": {"formation_energy_eV_per_atom": -0.554, "energy_above_hull_meV_per_atom": 0, "cohesive_energy_eV_per_atom": 4.1, "band_gap_eV": 2.09, "gap_is_direct": false, "least_direct_gap_eV": 2.23, "density_g_per_cm3": 5.42, "volume_Å3_per_atom": 21.39, "magnetic_order": "none", "formation_energy_with_spin_orbit_eV_per_atom": -0.518, "band_gap_with_spin_orbit_eV": 2.0, "least_direct_gap_with_spin_orbit_eV": 2.1, "dimensions_of_bonding": 3, "is_polar": false, "nearest_neighbours_Å": {"B–S": 1.9, "Tl–S": 3.05}, "neighbours": {"Tl": "6 S at 3.05 to 3.45 Å [2 more S at 3.70 Å]", "B": "4 S (2 at 1.90, 1 at 1.93 and 1 at 1.99 Å)", "S1": "2 B at 1.90 Å (108° apart) and 3 Tl (1 at 3.31 and 2 at 3.45 Å)", "S2": "2 B at 1.93 and 1.99 Å (83° apart) and 3 Tl (2 at 3.05 and 1 at 3.26 Å)"}, "shortest_distances_of_other_pairs_Å": {"Tl–B": 3.66}, "lowest_mixture_of_other_formulas": [{"formula": "TlB3S5", "space_group": "P2_1/c", "share_of_atoms": 0.562, "formation_energy_eV_per_atom": -0.528, "structure_is_by_analogy": true}, {"formula": "Tl3BS3", "space_group": "P2_1/m", "share_of_atoms": 0.438, "formation_energy_eV_per_atom": -0.521, "structure_is_from": "the Materials Project"}], "energy_above_that_mixture_meV_per_atom": -29}, "measured": ["Measured at an unlisted temperature: a = 9.891 Å and c = 17.412 Å (European Journal of Solid State Inorganic Chemistry 29, 857, 1992; COD 4027829). The relaxed volume is 4.4% larger. In the measured cell, the relaxed fractional coordinates put every atom within 0.06 Å of its measured place.", "Measured: volume 20.49 Å³/atom (diffraction)."], "notes_on_the_results": {"notes": ["Through its 6 S, Tl shares edges with 4 Tl and 4 B, and corners with 4 Tl (Tl–S–Tl 71 to 159°) and 4 B. Through its 4 S, B shares edges with 4 Tl and 1 B, and corners with 4 Tl and 2 B (B–S–B 108°).", "The formation energy is relative to hcp Tl, α-rhombohedral B and orthorhombic S₈.", "Another structure of this formula, one from OQMD in space group R-3c, lies 2 meV per atom above the crystal, which counts as a tie, and its volume is about 17% larger.", "The relaxed crystal is itself among the listed phases, one from the Materials Project, and the Materials Project or the COD lists a sample in its space group.", "No moments survive from a start with parallel spins.", "The band gap is indirect, from a point near k = (0, 0.44, 0.38) to Γ. The least direct gap lies at a point near k = (0.14, 0.14, 0). Here k is in the reciprocal axes of the conventional cell."]}, "run_times": {"relaxation_and_ground_state": ["Our DFT code, r²SCAN single point, 2 runs (24 atoms, 3×3×3 k-mesh): 16 s (spin-polarised) and 19 s on 4 vCPUs.", "Our DFT code, r²SCAN relaxation, 2 runs (24 atoms): 8 s (80 k-points, 2 steps) and 16 s (3×3×3 k-mesh, 7 steps) on 16 vCPUs (AMD EPYC).", "Our DFT code, r²SCAN single point with band energies, 3 runs (24 atoms, 3×3×3 k-mesh): from 9 s (bands at 32 k-points) to 10 s (bands at 35 k-points) on 16 vCPUs (AMD EPYC), summing to 28 s.", "Our DFT code, r²SCAN+SOC single point with band energies (24 atoms, 3×3×3 k-mesh, bands at 12 k-points): 21 s on 16 vCPUs (AMD EPYC).", "Together these used 22 vCPU-minutes."]}}